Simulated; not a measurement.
{"formula": "BaLaSn2", "space_group": "Cmcm", "property": "magnetic moments under pressure", "method": {"name": "r²SCAN, from cells of slightly less and more volume with the shape and atoms relaxed, at 0 K", "program": "dft", "known_error": "In our tests of r²SCAN on three strongly magnetic metals, the net moment's fall with pressure was within 12% of the measured one in two of them, but three times too small in YFe₂, and in 29 crystals whose d ln m/d ln V was 1 or more, another meta-GGA found no magnetic order in half, and typically differed by a factor of two in the rest."}, "notes": ["The values leave out spin–orbit coupling."], "caution": "The crystal's structure or ground state is in some doubt; see the notes after the results.", "structure": {"cell": {"a": 4.938, "b": 15.973, "c": 7.344}, "sites": [["Ba", "4c", 0, 0.2255, 0.25], ["La", "4c", 0, 0.9593, 0.25], ["Sn", "8f", 0, 0.4102, 0.5499]], "relaxed_in": "r²SCAN", "starting_structure": "a guess, made by putting other elements into another crystal's structure, and relaxing or resizing it with learned potentials"}, "values": {"log_moment_slope_with_log_volume": 1.08, "hydrostatic_bulk_modulus_GPa": 39.3}, "ground_state": {"method": "r²SCAN", "program": "dft", "energy_above_hull_meV_per_atom": 33, "magnetic_order": "antiferromagnetic"}, "notes_on_the_results": {"notes": ["With 2% less and more volume (steps of 0.02 in ln V), and the shape and atoms relaxed, in the same magnetic order, the pressure changes by +0.82 and −0.75 GPa, which is a bulk modulus of 39.3 GPa. Each 1% of volume changes a by 0.30%, b by 0.43% and c by 0.27%.", "The integral of the spin density's size, which is 0.14 μB per atom, changes by −2.17% when squeezed and by +2.17% when stretched, so d ln m/d ln V is 1.08.", "The remaining notes are on the crystal's structure and ground state.", "Only some starts reach its moments, and DFT often gives such a metal moments that the real one lacks, so this one's may not be real."]}, "run_times": {"this_property": ["r²SCAN relaxation in a fixed cell, 7 runs (16 atoms, 150 k-points, spin-polarised): from 49 s (1 step) to 1.9 min (4 steps) on 16 vCPUs, summing to 9.3 min."]}}